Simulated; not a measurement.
{"formula": "LaIrInGa4", "space_group": "P4/mmm", "property": "orbital make-up of the electronic states", "method": {"name": "r²SCAN, with Löwdin's projections of the states", "program": "our DFT code", "known_error": "In our tests on 61 crystals, our DFT code and VASP agreed within 0.05 eV on a centre and 1 point on a share nine times in ten, but another choice of orbitals often changes a share by 10 to 60% of itself, and typically moves a centre by 0.1 eV, or by 0.3 for an early metal's d and 0.7 for a metal's p."}, "notes": ["Our DFT code projects the states on free atoms' orbitals, made orthogonal by Löwdin's method, and our own script averages over energy, so counts and shares are approximate.", "A shell's centre is the mean energy of the middle 80% of its filled states, over all its element's atoms, and its marks are the means around their 10% and 90% points. Its count includes its share of the bonds, so a formally empty shell has one too.", "Energies are from the Fermi level, and states are counted down to −12 eV, or −17 for La 5d, In 5s, In 5p, Ga 4s and Ga 4p. A shell may have gaps between its marks, so its centre is a mean and needn't be a level. Weight in a distant band can pull a mark far out, and the centre too.", "Densities of states are of both spins, and are converged to about 5%, except beside narrow peaks and in dips. Those at the Fermi level are averaged over about 0.1 eV, so beside a steep edge they take in its tail.", "The rest of the states lies in shells that aren't named, such as most elements' outer s, or in no orbital, as between the atoms. Most metals' empty p shells aren't projected on, so their neighbours' counts and shares take in part of that weight.", "The d shell of La is wide enough to take in part of the neighbours' states, so its weight in the filled states and at the Fermi level can be too high.", "The f shell of La is empty in the free atom, so its count is mixed in from other states, and its weight in the filled states and at the Fermi level depends much on the projection.", "These states are calculated without spin–orbit coupling, which would split In 5p and Ir 5d."], "values": {"filled_shells": {"La 5d": {"electrons_per_atom": 2.6, "centre_eV": -2.74, "lower_mark_eV": -6.7, "upper_mark_eV": -0.7}, "La 4f": {"electrons_per_atom": 0.2, "centre_eV": -1.45, "lower_mark_eV": -4.4, "upper_mark_eV": -0.2}, "Ir 5d": {"electrons_per_atom": 8.0, "centre_eV": -3.07, "lower_mark_eV": -5.3, "upper_mark_eV": -1.3}, "In 5s": {"electrons_per_atom": 1.0, "centre_eV": -5.35, "lower_mark_eV": -7.9, "upper_mark_eV": -3.0}, "In 5p": {"electrons_per_atom": 1.8, "centre_eV": -2.91, "lower_mark_eV": -8.9, "upper_mark_eV": -0.8}, "Ga 4s": {"electrons_per_atom": 1.1, "centre_eV": -6.39, "lower_mark_eV": -9.2, "upper_mark_eV": -2.4}, "Ga 4p": {"electrons_per_atom": 1.9, "centre_eV": -3.51, "lower_mark_eV": -8.2, "upper_mark_eV": -0.8}}, "states_at_the_fermi_level_per_eV_per_atom": 0.3, "mean_states_per_eV_per_atom_in_ranges_from_the_fermi_level": {"−1.5 to 0 eV": 0.46, "−0.3 to 0 eV": 0.3, "0 to 0.3 eV": 0.33, "0 to 1.5 eV": 0.35}, "shares_at_the_fermi_level_percent": {"Ga 4p": 41, "La 5d": 15, "Ir 5d": 15, "Ga 4s": 10, "In 5p": 8, "La 4f": 6, "In 5s": 1, "the rest": 4}, "states_at_the_fermi_level_per_eV_per_atom_of_its_element": {"La 5d": 0.31, "La 4f": 0.12, "Ir 5d": 0.31, "In 5s": 0.023, "In 5p": 0.17, "Ga 4s": 0.054, "Ga 4p": 0.21}}, "structure": {"cell": {"a": 4.5, "c": 7.024}, "sites": [["La", "1a", 0, 0, 0], ["Ir", "1b", 0, 0, 0.5], ["In", "1c", 0.5, 0.5, 0], ["Ga", "4i", 0, 0.5, 0.3156]], "relaxed_in": "r²SCAN", "starting_structure": "a calculated one from the Open Quantum Materials Database"}, "ground_state": {"method": "r²SCAN", "program": "our DFT code", "energy_above_hull_meV_per_atom": 46, "magnetic_order": "none"}, "notes_on_the_results": {"notes": ["Within 1.5 eV of the Fermi level the density of states, per eV and atom and averaged over about 0.1 eV, is highest (0.88) at the lower end of that range. Within 1.5 eV of the Fermi level it is lowest (0.28) at +0.05 eV."]}, "run_times": {"this_property": ["Our DFT code, r²SCAN single point with density of states (7 atoms, 320 k-points, 2,250-point k-mesh for the density of states): 38 s on 4 vCPUs (AMD EPYC)."]}}